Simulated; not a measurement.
{"formula": "AlPS4", "space_group": "P-42c", "property": "refractive index and optical absorption", "method": {"name": "r²SCAN+rVV10 by independent particles, moved to HSE06's gap, without excitons, local fields, phonons or spin–orbit coupling", "program": "dft", "known_error": "In our tests on 54 crystals with direct gaps over 1.2 eV, it missed the refractive index measured below the gap by 3% on average, while Abbe numbers were about a quarter too high, and absorption near the edge was often only half the measured."}, "notes": ["Local fields would lower the index and the absorption most for light polarised perpendicular to its chains.", "The onsets share the error of HSE06's gap. In our tests on 150 semiconductors to which it gave 1 to 4 eV, HSE06 missed the measured gap by 0.3 eV on average, and was up to about 1 eV too narrow in ionic ones.", "The remaining notes are on the crystal's structure and ground state.", "The gap in r²SCAN+rVV10 is typically 20 to 30% too narrow, by our tests."], "values": {"refractive_index_at_long_wavelengths": 2.12, "electronic_permittivity": 4.48, "refractive_index_at_589_nm": 2.18, "refractive_index_at_589_nm_by_polarisation": {"across c": 2.2, "along c": 2.15}, "birefringence_at_long_wavelengths": 0.056, "birefringence_at_589_nm": 0.056, "abbe_number": 24, "onset_of_direct_absorption_at_1_per_μm_eV": 4.15, "onset_above_band_gap_eV": 0.42, "onset_of_direct_absorption_at_10_per_μm_eV": 4.26, "direct_absorption_at_589_nm_per_μm": 0, "efficiency_of_an_ideal_solar_cell_0.5_μm_thick_by_direct_absorption_percent": 0.0}, "structure": {"cell": {"a": 5.678, "c": 8.968}, "sites": [["Al", "2a", 0, 0, 0.25], ["P", "2b", 0.5, 0, 0.25], ["S", "8n", 0.2042, 0.2764, 0.6235]], "relaxed_in": "r²SCAN+rVV10", "starting_structure": "a calculated one from the Materials Project"}, "ground_state": {"method": "r²SCAN+rVV10", "program": "dft", "energy_above_hull_meV_per_atom": 0, "magnetic_order": "none"}, "notes_on_the_results": {"notes": ["Every transition is moved up by 0.81 eV, which makes the least direct gap 4.11 eV, as in HSE06. The band gap in HSE06 is 3.73 eV, and without phonons nothing is absorbed between the two.", "The transition across r²SCAN+rVV10's least direct gap, at Γ, is weak: its Kane energy 2|p|²/m is 0.03 eV, as a mean over polarisations (0.04 across c and 0.00 along c). That is summed over the 2 transitions within about 0.03 eV of the lowest. The first transition at that point whose mean Kane energy is 1 eV or more lies 1.04 eV higher.", "The polarisations' onsets lie close together: their spread, from where one reaches 1 per μm to where all do, is 0.05 eV.", "Up to 11 eV, the mean ε₂, smoothed, has peaks of 0.84 at 4.3 eV, 8.3 at 6.2 eV, 7.0 at 7.8 eV and 7.9 at 8.8 eV."]}, "run_times": {"this_property": ["HSE06 single point with band energies (12 atoms, 32 k-points, bands at 2 k-points): 27 s on 16 vCPUs (AMD EPYC).", "r²SCAN+rVV10 single point with independent-particle optics, 2 runs (12 atoms, 64 k-points): 14 s (1 k-point for the optics, 24 empty bands) and 68 s (54 empty bands) on 4 vCPUs (AMD EPYC).", "Together these used 13 vCPU-minutes."]}}